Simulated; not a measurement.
{"formula": "Ta3Mo2Fe", "space_group": "P4/mmm", "property": "relaxed structure and formation energy", "method": {"name": "r²SCAN", "program": "dft", "known_error": "On magnetic metals in our tests, it missed measured formation enthalpies by 0.08 eV per atom and volumes by 2% on average. Its competing phases and elements may have used any of our builds. Put on one zero, their energies agreed within 0.13 meV per atom in nine of ten, but about one magnetic run in fifty ended in another state."}, "notes": ["A learned potential took the relaxation's first steps, and DFT finished it. No distortion of lower symmetry was looked for, except any that an order of spins or orbitals brings, so the crystal may be unstable against one.", "The values with spin–orbit coupling rest on a further run, with no atom moved and the spins started along c. All the others leave it out.", "The hull is built from a list of measured and predicted phases of these elements, in the same method. Most of those were relaxed by a learned potential and then loosely by DFT, which in a few left the potential's cell as it was.", "In our tests the cohesive energies of 22 transition metals missed by 0.4 eV per atom on average, and a compound carries its elements' errors in proportion.", "The states at the Fermi level are averaged over about 0.1 eV.", "A label such as Ta1 counts that element's sites, in the structure's order.", "The formation energy is relative to bcc Ta, bcc Mo and ferromagnetic bcc Fe.", "Our list of phases has no other structure of this formula, so none was compared.", "r²SCAN puts the magnetic metals Cr, Fe and Co too low in energy beside many of their compounds, so one that has been made can seem unstable, most of all where that element is among its competing phases. In our tests, the formation energies of CoSb, Co₂P, Zr₂Co, HfCo₂, FeGe, FeSi and Cr₃Si lay about 0.1 to 0.2 eV per atom above measured ones, but those of Pt's alloys with Cr or Fe (CrPt₃, FePt, FePt₃ and Fe₃Pt) lay about as far below.", "r²SCAN can give a metal moments that are too large, or that the real one lacks, and can choose the wrong order."], "structure": {"cell": {"a": 3.187, "c": 9.431}, "sites": [["Ta", "1a", 0, 0, 0], ["Ta", "2g", 0, 0, 0.34], ["Mo", "2h", 0.5, 0.5, 0.1726], ["Fe", "1d", 0.5, 0.5, 0.5]], "relaxed_in": "r²SCAN", "before_relaxation": {"source": "a calculated one from the Alexandria database", "space_group": "P4/mmm", "cell": {"a": 3.192, "c": 9.507}, "sites": [["Ta", "1a", 0, 0, 0], ["Ta", "2g", 0, 0, 0.3409], ["Mo", "2h", 0.5, 0.5, 0.1729], ["Fe", "1d", 0.5, 0.5, 0.5]]}}, "values": {"formation_energy_eV_per_atom": -0.13, "energy_above_hull_meV_per_atom": 34, "cohesive_energy_eV_per_atom": 6.76, "band_gap_eV": 0.0, "states_at_fermi_level_per_eV_per_atom": 0.56, "unenhanced_sommerfeld_coefficient_mJ_per_K2_per_mol_of_atoms": 1.33, "density_g_per_cm3": 13.71, "volume_Å3_per_atom": 15.96, "magnetic_order": "antiferromagnetic", "kind_of_order_is_decided_in_this_method": true, "net_moment_μB_per_formula_unit": 0.0, "formation_energy_with_spin_orbit_eV_per_atom": -0.138, "band_gap_with_spin_orbit_eV": 0.0, "states_at_fermi_level_with_spin_orbit_per_eV_per_atom": 0.55, "dimensions_of_bonding": 3, "is_polar": false, "nearest_neighbours_Å": {"Ta–Fe": 2.71, "Ta–Mo": 2.75}, "neighbours": {"Ta1": "8 Mo at 2.78 Å and 6 Ta (4 at 3.19 and 2 at 3.21 Å)", "Ta2": "4 Fe at 2.71 Å, 4 Mo at 2.75 Å and 6 Ta (1 at 3.02, 4 at 3.19 and 1 at 3.21 Å)", "Mo": "8 Ta (4 at 2.75 and 4 at 2.78 Å), 1 Fe at 3.09 Å and 5 Mo (4 at 3.19 and 1 at 3.26 Å)", "Fe": "8 Ta at 2.71 Å, 2 Mo at 3.09 Å and 4 Fe at 3.19 Å"}, "lowest_mixture_of_other_formulas": [{"formula": "TaMo", "space_group": "Pm-3m", "share_of_atoms": 0.571, "formation_energy_eV_per_atom": -0.199, "structure_is_from": "OQMD"}, {"formula": "Ta6Fe7", "space_group": "R-3m", "share_of_atoms": 0.309, "formation_energy_eV_per_atom": -0.094, "structure_is_from": "the Materials Project"}, {"formula": "Ta3Mo2", "space_group": "R-3m", "share_of_atoms": 0.119, "formation_energy_eV_per_atom": -0.177, "structure_is_from": "Alexandria"}], "energy_above_that_mixture_meV_per_atom": 34}, "run_times": {"relaxation_and_ground_state": ["The learned potential PET-OMat, first guess at the structure, which DFT may not use (6 atoms): 12 s on 4 vCPUs (AMD EPYC).", "r²SCAN single point, 12 runs: from 8 s (6 atoms, 432 k-points, light settings) to 37 s (12 atoms, 216 k-points, spin-polarised, light settings) on 4 vCPUs (AMD EPYC), summing to 4.0 min.", "r²SCAN single point, 5 runs (spin-polarised): from 11 s (12 atoms, 288 k-points, light settings) to 22 s (24 atoms, 108 k-points, light settings) on 16 vCPUs (AMD EPYC), summing to 73 s.", "r²SCAN relaxation (6 atoms, 392 k-points, spin-polarised, 5 steps): 12 s on 16 vCPUs (AMD EPYC).", "r²SCAN single point, 2 runs (6 atoms, spin-polarised, light settings): 31 s (400 k-points) and 39 s (392 k-points) on 4 vCPUs (AMD EPYC).", "r²SCAN single point with band energies (12 atoms, 484 k-points, bands at 151 k-points, spin-polarised): 33 s on 16 vCPUs (AMD EPYC).", "r²SCAN single point with density of states (12 atoms, 98 k-points, 784-point k-mesh for the density of states, spin-polarised): 18 s on 16 vCPUs (AMD EPYC).", "r²SCAN+SOC single point with density of states (12 atoms, 98 k-points, 784-point k-mesh for the density of states): 33 s on 16 vCPUs (AMD EPYC).", "Together these used 67 vCPU-minutes."]}}